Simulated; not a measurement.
{"formula": "La3Fe2Cr2CmO12", "space_group": "Pmm2", "property": "altermagnetism and spin splitting", "method": {"name": "r²SCAN+U (U = 2.5 eV on Fe and 1 eV on Cr)", "program": "dft", "known_error": "Its classing of a given order agreed with a second analysis for all 137 antiferromagnets in our tests, so it is as sure as the calculated order and structure."}, "notes": ["These values belong to the calculated collinear order, which may well not be the real one, and another order would have others.", "The values leave out spin–orbit coupling.", "The remaining notes are on the crystal's structure and ground state.", "Nearly all the compounds of Cm from which the hull is built are copies of like elements' compounds, so a missing competing phase is likelier than usual.", "In our tests on oxides, the gap in r²SCAN with a U missed measured ones by 0.5 eV on average, and was about as often too wide as too narrow.", "r²SCAN+U can choose the wrong magnetic order, or give one to a crystal that really has none."], "caution": "The crystal's structure or ground state is in some doubt; see the notes after the results.", "values": {"is_altermagnet": false, "largest_spin_moment_within_a_sphere_μB": 6.53}, "structure": {"cell": {"a": 3.948, "b": 7.744, "c": 7.743}, "sites": [["La", "1a", 0, 0, 0], ["La", "1a", 0, 0, 0.4967], ["La", "1b", 0, 0.5, 0.0056], ["Fe", "2h", 0.5, 0.2516, 0.7479], ["Cr", "2h", 0.5, 0.2512, 0.2532], ["Cm", "1b", 0, 0.5, 0.5004], ["O", "1c", 0.5, 0, 0.1995], ["O", "1c", 0.5, 0, 0.8017], ["O", "1d", 0.5, 0.5, 0.3074], ["O", "1d", 0.5, 0.5, 0.6919], ["O", "2g", 0, 0.2542, 0.7482], ["O", "2g", 0, 0.2543, 0.2551], ["O", "2h", 0.5, 0.3011, 0.0035], ["O", "2h", 0.5, 0.1956, 0.4981]], "relaxed_in": "r²SCAN+U (U = 2.5 eV on Fe and 1 eV on Cr)", "starting_structure": "a guess, made by putting other elements into another crystal's structure, with its cell estimated from like compounds, by learned potentials and a fit to DFT's volumes"}, "ground_state": {"method": "r²SCAN+U", "program": "dft", "energy_above_hull_meV_per_atom": 46, "magnetic_order": "antiferromagnetic"}, "notes_on_the_results": {"notes": ["In the calculated order, spins are opposed in half of the Cm–Fe pairs at 3.36 Å and in half of the Cm–Cr pairs at 3.36 Å. The real crystal's pattern can be another.", "It isn't an altermagnet, since a translation takes one spin's atoms to the other's, which makes the two spins' bands the same at every k-point. None of the orders that were searched is one.", "The remaining notes are on the crystal's structure and ground state.", "The crystal's relaxation moved far from the starting structure."]}}